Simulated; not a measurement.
{"material": "Cr on N-terminated diamond(001)", "family": "contacts to diamond", "design": {"semiconductor": "diamond", "face": "(001)", "contact": "Cr", "termination": "N"}, "name": "Cr on N-terminated diamond(001)", "semiconductor": "diamond", "semiconductor_face": "(001)", "contact": "Cr", "contact_structure": "bcc", "contact_space_group": "Im-3m", "spin": "none, so any magnetic order is left out", "terminating_element": "N", "segregated_element": null, "method": "Periodic cells of alternating semiconductor and contact, each with two interfaces and its own orientation of the contact, which takes the strain. The learned potential PET-MAD chose each cell's endings and arrangement. Our DFT code then relaxed all but the semiconductor's middle in r²SCAN (PAW, 480 eV). A barrier joins r²SCAN's Fermi level to the bulk's HSE06 band edges through the electrostatic potential in that middle, with spin–orbit coupling in the valence edge. It and the interface energy are means of the cell's two interfaces. The interface energy is against the bulk semiconductor and the strained contact, whose strain energy is the learned potential's, at the chemical potentials given, which are in the middle of any range that is left free, and against the pure element for any added atoms. That with no reservoir has each cell at the potentials that favour it least, of those that the two crystals allow. A relaxation has settled once its forces are under 0.12 eV/Å and the next step promises under 0.03 eV, or once they are under 0.35 eV/Å and two steps have gained under 0.03 eV.", "check_against_measurements": {"summary": "This method failed its comparison with measurements on such contacts. Against published hole barriers of 38 contacts on bare or terminated diamond, it was 0.62 eV off (root mean square), and 0.31 eV too high on average. The difference between two contacts or terminations was 0.66 eV off, which ties with the 0.67 eV of predicting none. Compounds and interface energies are unchecked. That comparison came before terminated faces were made to keep their order, and a rerun of most of those cases was no better. The calculated gap is 5.30 eV, against a measured 5.47 (as quoted by Baumann and Nemanich, Journal of Applied Physics 83, 2072, 1998). So these values are this method's, and aren't known to be a real contact's.", "properties": {}}, "notes": ["with one cell, the barrier is that of the arrangement found, and another search could give a different one", "every interface is clean and at 0 K; the search lets the outer 3 to 4 Å of each crystal mix, which for a reactive metal can take up most or all of the contact, as that may be only 11 Å thick", "the search is short and can miss the lowest arrangement, and the barriers have no image lowering or band bending", "the k-mesh is shifted to leave out the zone's centre, so states at a band's very edge aren't sampled; a negative barrier means that the Fermi level lies in the band, and its size is rough", "VASP supplied the band edges' small steps from the k-mesh to the true extrema, and the spin–orbit shift", "each face has one terminating atom for each of its outer atoms, and the search favoured arrangements that keep that layer on it under the contact"], "electron_barrier_eV": 3.51, "hole_barrier_eV": 1.79, "hse06_band_gap_eV": 5.3, "interface_energy_J_per_m2": 3.05, "interface_energy_with_no_reservoir_J_per_m2": 3.05, "values_are": "means over the cells", "cells_without_a_result": 0, "barrier_standard_error_eV": 0.17, "barrier_standard_error_is": "from the 0.17 eV by which such a contact's cells usually scatter", "chemical_potentials_against_the_elements_eV": {"C": 0.0, "Cr": 0.0}, "cells": [{"contact_face": "(110)", "contact_strains_percent": [2.8, -3.1], "area_angstrom2": 50.7, "formula": "C160Cr63N16", "electron_barrier_eV": 3.51, "hole_barrier_eV": 1.79, "interface_energy_J_per_m2": 3.05, "k_mesh": [4, 4, 1], "largest_force_eV_per_angstrom": 0.226, "relaxation_settled": true, "thickest_mixed_layer_angstrom": 0.0, "contact_atoms": 63, "contact_atoms_over_3.6_angstrom_from_the_semiconductors": 45, "structure_from_the_learned_potential": {"lattice_angstrom": [[5.035, 5.035, 0.0], [-5.035, 5.035, 0.0], [1.021, -3.113, 33.774]], "species": ["Cr", "Cr", "Cr", "Cr", "Cr", "Cr", "Cr", "Cr", "Cr", "Cr", "Cr", "Cr", "Cr", "Cr", "Cr", "Cr", "Cr", "Cr", "N", "N", "N", "N", "N", "N", "N", "N", "C", "C", "C", "C", "C", "C", "C", "C", "C", "C", "C", "C", "C", "C", "C", "C", "C", "C", "C", "C", "C", "C", "C", "C", "C", "C", "C", "C", "C", "C", "C", "C", "C", "C", "C", "C", "C", "C", "C", "C", "C", "C", "C", "C", "C", "C", "C", "C", "C", "C", "C", "C", "C", "C", "C", "C", "C", "C", "C", "C", "C", "C", "C", "C", "C", "C", "C", "C", "C", "C", "C", "C", "C", "C", "C", "C", "C", "C", "C", "C", "C", "C", "C", "C", "C", "C", "C", "C", "C", "C", "C", "C", "C", "C", "C", "C", "C", "C", "C", "C", "C", "C", "C", "C", "C", "C", "C", "C", "C", "C", "C", "C", "C", "C", "C", "C", "C", "C", "C", "C", "C", "C", "C", "C", "C", "C", "C", "C", "C", "C", "C", "C", "C", "C", "C", "C", "C", "C", "C", "C", "C", "C", "C", "C", "C", "C", "C", "C", "C", "C", "C", "C", "C", "C", "C", "C", "C", "C", "C", "C", "N", "N", "N", "N", "N", "N", "N", "N", "Cr", "Cr", "Cr", "Cr", "Cr", "Cr", "Cr", "Cr", "Cr", "Cr", "Cr", "Cr", "Cr", "Cr", "Cr", "Cr", "Cr", "Cr", "Cr", "Cr", "Cr", "Cr", "Cr", "Cr", "Cr", "Cr", "Cr", "Cr", "Cr", "Cr", "Cr", "Cr", "Cr", "Cr", "Cr", "Cr", "Cr", "Cr", "Cr", "Cr", "Cr", "Cr", "Cr", "Cr", "Cr"], "cartesian_positions_angstrom": [[-2.009, 7.064, -11.603], [-0.206, 5.419, -11.579], [0.858, 7.734, -11.542], [-3.082, 4.774, -11.512], [4.168, 4.299, -11.477], [-1.341, 3.206, -11.462], [1.419, 3.748, -11.444], [2.552, 6.065, -11.422], [0.284, 1.468, -11.396], [-0.771, 7.295, -9.696], [-1.471, 5.143, -9.629], [1.158, 5.959, -9.586], [-3.376, 6.597, -9.572], [-1.127, 1.242, -9.437], [2.952, 4.023, -9.423], [0.415, 3.597, -9.358], [0.418, 9.528, -9.293], [-2.649, 2.965, -9.154], [-2.996, 4.927, -8.458], [0.617, 7.656, -8.454], [3.621, 5.05, -7.918], [-1.465, 7.614, -7.915], [-1.129, 2.484, -7.901], [1.245, 5.036, -7.894], [1.222, 2.452, -7.884], [-1.053, 5.036, -7.825], [-0.15, 7.581, -7.2], [4.856, 5.002, -7.193], [-2.336, 5.01, -7.167], [-2.324, 2.53, -7.137], [2.439, 2.511, -7.082], [2.448, 5.034, -7.07], [0.048, 2.5, -7.064], [0.074, 5.043, -7.04], [-0.039, 8.811, -6.292], [-2.473, 3.767, -6.261], [2.509, 6.314, -6.239], [-0.012, 1.21, -6.247], [-2.526, 6.271, -6.232], [0.009, 6.326, -6.223], [2.485, 3.772, -6.179], [0.032, 3.769, -6.16], [-3.782, 3.776, -5.401], [-3.783, 6.252, -5.353], [3.766, 3.763, -5.337], [1.26, 6.339, -5.345], [3.773, 6.279, -5.335], [-1.259, 6.3, -5.343], [-1.246, 3.781, -5.318], [1.26, 3.77, -5.29], [-3.778, 5.015, -4.467], [1.26, 7.572, -4.462], [3.775, 5.023, -4.448], [-1.261, 7.548, -4.448], [-1.254, 5.042, -4.447], [-1.259, 2.512, -4.448], [1.26, 2.502, -4.442], [1.259, 5.046, -4.442], [0.0, 0.0, -3.561], [0.0, 2.518, -3.561], [-2.518, 2.518, -3.561], [-2.518, 5.036, -3.561], [2.518, 2.518, -3.561], [2.518, 5.036, -3.561], [0.0, 5.036, -3.561], [0.0, 7.553, -3.561], [0.0, 1.259, -2.67], [0.0, 3.777, -2.67], [-2.518, 3.777, -2.67], [-2.518, 6.294, -2.67], [2.518, 3.777, -2.67], [2.518, 6.294, -2.67], [0.0, 6.294, -2.67], [0.0, 8.812, -2.67], [-3.777, 3.777, -1.78], [1.259, 1.259, -1.78], [-1.259, 1.259, -1.78], [-1.259, 3.777, -1.78], [-1.259, 6.294, -1.78], [3.777, 3.777, -1.78], [1.259, 3.777, -1.78], [1.259, 6.294, -1.78], [-3.777, 5.036, -0.89], [1.259, 2.518, -0.89], [-1.259, 2.518, -0.89], [-1.259, 5.036, -0.89], [-1.259, 7.553, -0.89], [3.777, 5.036, -0.89], [1.259, 5.036, -0.89], [1.259, 7.553, -0.89], [-2.518, 2.518, 0.0], [-2.518, 5.036, 0.0], [0.0, 0.0, 0.0], [0.0, 2.518, 0.0], [0.0, 5.036, 0.0], [0.0, 7.553, 0.0], [2.518, 2.518, 0.0], [2.518, 5.036, 0.0], [-2.518, 3.777, 0.89], [-2.518, 6.294, 0.89], [0.0, 1.259, 0.89], [0.0, 3.777, 0.89], [0.0, 6.294, 0.89], [0.0, 8.812, 0.89], [2.518, 3.777, 0.89], [2.518, 6.294, 0.89], [-1.259, 1.259, 1.78], [-1.259, 3.777, 1.78], [-3.777, 3.777, 1.78], [1.259, 1.259, 1.78], [1.259, 3.777, 1.78], [1.259, 6.294, 1.78], [-1.259, 6.294, 1.78], [3.777, 3.777, 1.78], [-1.259, 2.518, 2.67], [-1.259, 5.036, 2.67], [-3.777, 5.036, 2.67], [1.259, 2.518, 2.67], [1.259, 5.036, 2.67], [1.259, 7.553, 2.67], [-1.259, 7.553, 2.67], [3.777, 5.036, 2.67], [0.0, 0.0, 3.561], [0.0, 2.518, 3.561], [-2.518, 2.518, 3.561], [-2.518, 5.036, 3.561], [2.518, 2.518, 3.561], [2.518, 5.036, 3.561], [0.0, 5.036, 3.561], [0.0, 7.553, 3.561], [-0.002, 8.814, 4.451], [2.513, 6.297, 4.449], [-2.523, 3.772, 4.451], [-0.004, 1.258, 4.457], [2.518, 3.779, 4.444], [-0.002, 6.295, 4.449], [-0.006, 3.775, 4.445], [-2.519, 6.292, 4.453], [-3.783, 3.779, 5.34], [3.775, 3.782, 5.332], [1.257, 6.299, 5.339], [-1.264, 3.77, 5.333], [3.77, 6.3, 5.342], [1.261, 3.778, 5.332], [-3.776, 6.287, 5.338], [-1.26, 6.295, 5.336], [-1.266, 5.022, 6.218], [1.256, 5.042, 6.223], [1.255, 2.513, 6.227], [-1.266, 7.567, 6.222], [1.253, 7.562, 6.237], [-3.777, 5.029, 6.235], [-1.26, 2.513, 6.235], [3.778, 5.041, 6.236], [-0.008, 5.035, 7.091], [2.518, 2.527, 7.106], [-0.015, 7.574, 7.12], [-0.0, 2.505, 7.122], [2.518, 5.054, 7.127], [-2.523, 5.017, 7.123], [-5.03, 5.027, 7.142], [2.517, 7.547, 7.13], [-0.026, 6.299, 7.961], [-2.518, 6.288, 7.972], [0.002, 3.771, 7.977], [2.512, 3.799, 8.0], [0.017, 1.236, 8.04], [-0.01, 8.832, 8.062], [-2.524, 3.742, 8.037], [2.511, 6.317, 8.042], [-1.274, 6.296, 8.837], [1.253, 3.774, 8.851], [1.192, 6.299, 8.859], [-1.236, 3.77, 8.879], [-3.73, 6.27, 8.894], [3.743, 3.813, 8.93], [-1.234, 1.278, 8.96], [1.25, 8.787, 8.99], [1.168, 5.048, 9.724], [-1.219, 5.031, 9.732], [1.336, 2.512, 9.744], [-1.326, 7.554, 9.75], [-1.078, 2.551, 9.826], [-3.583, 5.027, 9.816], [1.064, 7.485, 9.819], [3.613, 5.089, 9.901], [-2.513, 7.56, 10.533], [-0.04, 5.041, 10.539], [-2.384, 4.955, 10.571], [2.29, 5.206, 10.57], [0.215, 2.545, 10.595], [-0.153, 7.526, 10.596], [-1.864, 2.519, 10.986], [4.366, 5.1, 11.194], [1.694, 6.81, 11.732], [-3.877, 5.39, 11.821], [-0.835, 6.114, 12.071], [0.387, 4.048, 12.156], [-2.276, 3.816, 12.228], [-0.646, 1.82, 12.251], [-0.085, 8.498, 12.26], [2.242, 2.621, 12.372], [2.886, 4.8, 12.392], [0.237, 6.257, 14.069], [-0.907, 3.984, 14.142], [1.338, 8.53, 14.135], [-2.54, 5.688, 14.203], [-1.443, 7.915, 14.224], [2.961, 6.781, 14.231], [0.759, 2.237, 14.251], [4.663, 5.15, 14.28], [1.8, 4.52, 14.346], [-3.983, 5.38, 16.247], [-0.064, 8.182, 16.218], [-1.186, 5.95, 16.193], [-0.642, 2.051, 16.232], [3.285, 4.829, 16.255], [2.163, 2.57, 16.258], [-2.313, 3.718, 16.218], [1.614, 6.542, 16.222], [0.482, 4.276, 16.227], [4.68, 5.104, 18.246], [-1.472, 7.902, 18.246], [-2.593, 5.661, 18.256], [3.0, 6.794, 18.244], [1.88, 4.559, 18.247], [0.764, 2.305, 18.255], [1.321, 8.47, 18.246], [0.204, 6.238, 18.241], [-0.917, 4.002, 18.238], [3.285, 4.821, 20.256], [2.162, 2.597, 20.267], [-3.992, 5.362, 20.282], [1.602, 6.532, 20.259], [0.484, 4.288, 20.238], [-0.635, 2.009, 20.237], [-0.078, 8.192, 20.271], [-1.19, 5.977, 20.268], [-2.314, 3.701, 20.272]]}, "structure_relaxed_in_r2scan": {"lattice_angstrom": [[5.035, 5.035, 0.0], [-5.035, 5.035, 0.0], [1.086, -3.086, 33.761]], "species": ["Cr", "Cr", "Cr", "Cr", "Cr", "Cr", "Cr", "Cr", "Cr", "Cr", "Cr", "Cr", "Cr", "Cr", "Cr", "Cr", "Cr", "Cr", "N", "N", "N", "N", "N", "N", "N", "N", "C", "C", "C", "C", "C", "C", "C", "C", "C", "C", "C", "C", "C", "C", "C", "C", "C", "C", "C", "C", "C", "C", "C", "C", "C", "C", "C", "C", "C", "C", "C", "C", "C", "C", "C", "C", "C", "C", "C", "C", "C", "C", "C", "C", "C", "C", "C", "C", "C", "C", "C", "C", "C", "C", "C", "C", "C", "C", "C", "C", "C", "C", "C", "C", "C", "C", "C", "C", "C", "C", "C", "C", "C", "C", "C", "C", "C", "C", "C", "C", "C", "C", "C", "C", "C", "C", "C", "C", "C", "C", "C", "C", "C", "C", "C", "C", "C", "C", "C", "C", "C", "C", "C", "C", "C", "C", "C", "C", "C", "C", "C", "C", "C", "C", "C", "C", "C", "C", "C", "C", "C", "C", "C", "C", "C", "C", "C", "C", "C", "C", "C", "C", "C", "C", "C", "C", "C", "C", "C", "C", "C", "C", "C", "C", "C", "C", "C", "C", "C", "C", "C", "C", "C", "C", "C", "C", "C", "C", "C", "C", "N", "N", "N", "N", "N", "N", "N", "N", "Cr", "Cr", "Cr", "Cr", "Cr", "Cr", "Cr", "Cr", "Cr", "Cr", "Cr", "Cr", "Cr", "Cr", "Cr", "Cr", "Cr", "Cr", "Cr", "Cr", "Cr", "Cr", "Cr", "Cr", "Cr", "Cr", "Cr", "Cr", "Cr", "Cr", "Cr", "Cr", "Cr", "Cr", "Cr", "Cr", "Cr", "Cr", "Cr", "Cr", "Cr", "Cr", "Cr", "Cr", "Cr"], "cartesian_positions_angstrom": [[-2.016, 7.041, -11.592], [-0.213, 5.397, -11.577], [0.87, 7.687, -11.567], [-3.094, 4.756, -11.53], [4.185, 4.25, -11.48], [-1.367, 3.172, -11.467], [1.429, 3.727, -11.478], [2.541, 6.015, -11.439], [0.267, 1.457, -11.413], [-0.817, 7.232, -9.647], [-1.464, 5.116, -9.63], [1.144, 5.958, -9.604], [-3.416, 6.56, -9.6], [-1.175, 1.219, -9.438], [2.92, 3.988, -9.353], [0.565, 3.673, -9.321], [0.425, 9.488, -9.312], [-2.661, 2.969, -9.128], [-3.007, 4.952, -8.476], [0.607, 7.628, -8.466], [3.633, 5.058, -7.907], [-1.465, 7.622, -7.892], [-1.132, 2.496, -7.914], [1.241, 5.024, -7.896], [1.237, 2.461, -7.894], [-1.043, 5.044, -7.839], [-0.155, 7.582, -7.193], [4.872, 5.003, -7.188], [-2.335, 5.027, -7.178], [-2.33, 2.531, -7.141], [2.437, 2.513, -7.065], [2.447, 5.031, -7.072], [0.047, 2.505, -7.076], [0.077, 5.049, -7.032], [-0.029, 8.815, -6.285], [-2.469, 3.777, -6.269], [2.502, 6.317, -6.25], [-0.011, 1.219, -6.252], [-2.521, 6.272, -6.236], [0.007, 6.331, -6.225], [2.482, 3.776, -6.175], [0.03, 3.77, -6.167], [-3.772, 3.78, -5.397], [-3.781, 6.257, -5.358], [3.765, 3.77, -5.333], [1.261, 6.337, -5.343], [3.769, 6.284, -5.347], [-1.259, 6.299, -5.336], [-1.246, 3.778, -5.32], [1.257, 3.772, -5.291], [-3.777, 5.025, -4.467], [1.261, 7.57, -4.463], [3.777, 5.033, -4.449], [-1.26, 7.553, -4.446], [-1.256, 5.038, -4.444], [-1.259, 2.509, -4.448], [1.258, 2.502, -4.44], [1.257, 5.047, -4.44], [0.0, 0.0, -3.561], [0.0, 2.518, -3.561], [-2.518, 2.518, -3.561], [-2.518, 5.036, -3.561], [2.518, 2.518, -3.561], [2.518, 5.036, -3.561], [0.0, 5.036, -3.561], [0.0, 7.553, -3.561], [0.0, 1.259, -2.67], [0.0, 3.777, -2.67], [-2.518, 3.777, -2.67], [-2.518, 6.294, -2.67], [2.518, 3.777, -2.67], [2.518, 6.294, -2.67], [0.0, 6.294, -2.67], [0.0, 8.812, -2.67], [-3.777, 3.777, -1.78], [1.259, 1.259, -1.78], [-1.259, 1.259, -1.78], [-1.259, 3.777, -1.78], [-1.259, 6.294, -1.78], [3.777, 3.777, -1.78], [1.259, 3.777, -1.78], [1.259, 6.294, -1.78], [-3.777, 5.036, -0.89], [1.259, 2.518, -0.89], [-1.259, 2.518, -0.89], [-1.259, 5.036, -0.89], [-1.259, 7.553, -0.89], [3.777, 5.036, -0.89], [1.259, 5.036, -0.89], [1.259, 7.553, -0.89], [-2.518, 2.518, 0.0], [-2.518, 5.036, 0.0], [0.0, 0.0, 0.0], [0.0, 2.518, 0.0], [0.0, 5.036, 0.0], [0.0, 7.553, 0.0], [2.518, 2.518, 0.0], [2.518, 5.036, 0.0], [-2.518, 3.777, 0.89], [-2.518, 6.294, 0.89], [0.0, 1.259, 0.89], [0.0, 3.777, 0.89], [0.0, 6.294, 0.89], [0.0, 8.812, 0.89], [2.518, 3.777, 0.89], [2.518, 6.294, 0.89], [-1.259, 1.259, 1.78], [-1.259, 3.777, 1.78], [-3.777, 3.777, 1.78], [1.259, 1.259, 1.78], [1.259, 3.777, 1.78], [1.259, 6.294, 1.78], [-1.259, 6.294, 1.78], [3.777, 3.777, 1.78], [-1.259, 2.518, 2.67], [-1.259, 5.036, 2.67], [-3.777, 5.036, 2.67], [1.259, 2.518, 2.67], [1.259, 5.036, 2.67], [1.259, 7.553, 2.67], [-1.259, 7.553, 2.67], [3.777, 5.036, 2.67], [0.0, 0.0, 3.561], [0.0, 2.518, 3.561], [-2.518, 2.518, 3.561], [-2.518, 5.036, 3.561], [2.518, 2.518, 3.561], [2.518, 5.036, 3.561], [0.0, 5.036, 3.561], [0.0, 7.553, 3.561], [0.0, 8.813, 4.452], [2.518, 6.296, 4.453], [-2.519, 3.774, 4.45], [0.003, 1.258, 4.453], [2.52, 3.778, 4.45], [-0.001, 6.294, 4.452], [-0.001, 3.776, 4.45], [-2.517, 6.294, 4.451], [-3.776, 3.779, 5.345], [3.777, 3.782, 5.341], [1.258, 6.296, 5.342], [-1.261, 3.769, 5.338], [3.779, 6.294, 5.343], [1.26, 3.777, 5.337], [-3.774, 6.294, 5.344], [-1.26, 6.294, 5.34], [-1.268, 5.022, 6.221], [1.261, 5.04, 6.228], [1.262, 2.518, 6.229], [-1.256, 7.564, 6.225], [1.257, 7.558, 6.237], [-3.781, 5.031, 6.24], [-1.258, 2.51, 6.239], [3.779, 5.042, 6.239], [-0.008, 5.035, 7.091], [2.526, 2.526, 7.105], [-0.006, 7.569, 7.125], [0.006, 2.502, 7.123], [2.524, 5.056, 7.129], [-2.523, 5.016, 7.121], [-5.036, 5.033, 7.144], [2.517, 7.549, 7.136], [-0.018, 6.299, 7.97], [-2.512, 6.287, 7.971], [0.004, 3.77, 7.974], [2.514, 3.804, 7.998], [0.018, 1.236, 8.043], [-0.008, 8.831, 8.06], [-2.52, 3.742, 8.041], [2.517, 6.317, 8.048], [-1.27, 6.296, 8.839], [1.256, 3.778, 8.848], [1.201, 6.305, 8.878], [-1.232, 3.766, 8.88], [-3.724, 6.265, 8.889], [3.744, 3.813, 8.934], [-1.227, 1.272, 8.978], [1.247, 8.78, 8.996], [1.174, 5.047, 9.724], [-1.217, 5.031, 9.731], [1.341, 2.511, 9.724], [-1.335, 7.559, 9.743], [-1.066, 2.557, 9.836], [-3.587, 5.018, 9.807], [1.063, 7.478, 9.851], [3.635, 5.08, 9.921], [-2.522, 7.553, 10.541], [-0.04, 5.048, 10.548], [-2.38, 4.957, 10.566], [2.3, 5.188, 10.586], [0.221, 2.565, 10.578], [-0.176, 7.515, 10.589], [-1.829, 2.518, 11.028], [4.401, 5.065, 11.211], [1.781, 6.767, 11.793], [-3.832, 5.416, 11.765], [-0.755, 6.186, 12.03], [0.51, 4.014, 12.09], [-2.299, 3.802, 12.26], [-0.55, 1.826, 12.255], [-0.113, 8.434, 12.301], [2.28, 2.558, 12.393], [2.935, 4.784, 12.396], [0.296, 6.234, 14.067], [-0.868, 3.996, 14.135], [1.357, 8.514, 14.159], [-2.522, 5.675, 14.218], [-1.412, 7.911, 14.24], [3.018, 6.778, 14.253], [0.813, 2.258, 14.261], [4.719, 5.145, 14.29], [1.872, 4.517, 14.348], [-3.928, 5.379, 16.236], [-0.016, 8.174, 16.218], [-1.135, 5.948, 16.198], [-0.596, 2.058, 16.223], [3.334, 4.824, 16.258], [2.208, 2.576, 16.257], [-2.265, 3.724, 16.233], [1.656, 6.533, 16.226], [0.524, 4.276, 16.228], [4.739, 5.112, 18.232], [-1.417, 7.9, 18.231], [-2.541, 5.664, 18.246], [3.047, 6.791, 18.235], [1.929, 4.559, 18.242], [0.818, 2.31, 18.24], [1.37, 8.467, 18.233], [0.253, 6.23, 18.237], [-0.875, 3.998, 18.237], [3.345, 4.817, 20.236], [2.224, 2.594, 20.239], [-3.937, 5.368, 20.251], [1.648, 6.529, 20.248], [0.535, 4.274, 20.222], [-0.584, 2.016, 20.237], [-0.023, 8.187, 20.242], [-1.136, 5.968, 20.254], [-2.272, 3.698, 20.246]]}}], "run_times": ["structure search with the learned potential PET-MAD, 3 runs (136 to 239 atoms): 1,330 to 2,042 s each on 16 vCPUs (AMD EPYC).", "r²SCAN relaxation in our DFT code (239 atoms): 473 s on 16 vCPUs (AMD EPYC).", "r²SCAN single point in our DFT code (239 atoms): 2,437 s on 16 vCPUs (Intel Xeon)."]}